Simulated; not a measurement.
{"formula": "PtCrSnO6", "space_group": "P4_2nm", "property": "magnetocrystalline anisotropy and orbital moments", "method": {"name": "r²SCAN with spin–orbit coupling, in the projected form, by second variation, without the spins' canting", "program": "dft", "known_error": "Our tests hardly cover such a crystal, and so don't give its error. r²SCAN has no unique form for spins that can tilt. On 60 random magnets with small cells, in the DFT code but with older PAW data and coarser k-meshes, the spin–orbit part in its multicollinear form, which we trust less, differed from the projected form's by a median of 21%, and had the other sign for 6."}, "notes": ["The anisotropy is for 0 K, and includes the dipolar energy. We haven't tested the orbital moments against measurements.", "An element's sites are numbered as they come in the structure.", "The remaining notes are on the crystal's structure and ground state.", "r²SCAN can choose the wrong magnetic order, or give one to a crystal that really has none."], "caution": "Some of these results are doubtful; see the notes after them.", "structure": {"cell": {"a": 4.569, "c": 9.321}, "sites": [["Pt", "2a", 0, 0, 0], ["Cr", "2a", 0, 0, 0.3354], ["Sn", "2a", 0, 0, 0.6662], ["O", "4c", 0.185, 0.185, 0.1726], ["O", "4c", 0.2026, 0.2026, 0.8363], ["O", "4c", 0.1931, 0.1931, 0.4937]], "relaxed_in": "r²SCAN", "starting_structure": "a calculated one from the Alexandria database"}, "values": {"anisotropy_constant_MJ_per_m3": 0.055, "anisotropy_energy_meV_per_magnetic_atom": 0.034, "easy_axis": "c", "direction_is_clear_of_the_known_error": false, "spin_magnetisation_T": 0.24, "orbital_moments_μB": {"spins along c": {"Pt": 0.003, "Cr": -0.048, "O1": 0.002, "O2": 0.002, "O3": 0.003}, "spins along a": {"Pt": 0.01, "Cr": -0.032, "O1": 0.001, "O2": 0.003, "O3": 0.003}}}, "ground_state": {"method": "r²SCAN", "program": "dft", "energy_above_hull_meV_per_atom": 46, "magnetic_order": "ferromagnetic"}, "notes_on_the_results": {"notes": ["These values may be far off, even in sign, since it is an insulator whose Cr has 2 of one spin's d orbitals, and none of the other's, over 80% full.", "Spin–orbit coupling is added to the collinear state by second variation. In r²SCAN the spin moments within atomic spheres are Pt −0.05, Cr 1.85, O2 −0.06 μB. Without spin–orbit coupling, and on a rough k-mesh, the gap is about 0.2 eV.", "The easy axis comes out as c. Spins at right angles to it, along a, cost 0.0336 meV per magnetic atom more, so K = 0.055 MJ/m³, to within about 0.010 from the k-points and their smearing. K is less than semilocal functionals usually miss by in an insulator, so which direction is easier isn't settled.", "In meV per magnetic atom, the energy along a less that along c is made of +0.0322 from spin–orbit coupling in second variation and +0.0014 from the dipolar fields between the atoms (without a sample's shape). Half the change in each element's spin–orbit energy is Pt −0.1280, Cr +0.0880, Sn −0.0016, O −0.0002. That splits what two elements cause together equally between them, and would add up to the first part if second order were exact. Here the shares add up to −0.0418, which is far from it, so they are at best a rough guide to which element causes the anisotropy.", "Orbital moments are means over a site's atoms, projected on orthogonalised (Löwdin) atomic orbitals, in second variation, and positive where parallel to the atom's spin.", "The anisotropy field 2|K|/M would be 0.58 T and the hardness 1.10, but no field, magnetic hardness or energy product is given as a value, since K's sign isn't settled.", "The elements' parts nearly cancel, so second variation may be far off a self-consistent result.", "The dipolar part is summed over the spin density of the run without spin–orbit coupling. It leaves out each atom's field on itself, taking an atom to be all the points that lie nearest to it. With touching spheres as the atoms, it would be −0.0010 meV per magnetic atom, in place of +0.0014.", "In its projected form, r²SCAN sees the spin density only along the direction that is being tested, so a tilt of the spins away from that direction has no exchange field. Symmetry lets the spins cant when they lie along some of these directions. The projected form leaves out the energy of that canting, which can exceed the whole anisotropy, and reverse its sign. Second variation in the multicollinear form, which includes canting but can also give an ion a false anisotropy, above all one of spin ½, would make the whole energy along a less that along c −0.189 meV per magnetic atom, in place of +0.034, and a the easiest direction.", "By the DFT code's own check, second variation's spin–orbit part may be off even in sign, through terms of higher order in the coupling or too coarse a k-mesh.", "The finest k-mesh has 1,944 points, with a smearing of 0.05 eV. The directions are compared by their free energies at that smearing. The PAW data and the cutoff, of 627 eV, are the defaults of the DFT code.", "The remaining notes are on the crystal's structure and ground state.", "Without a U, the gap in r²SCAN of a compound with moments on an open d shell can be several times too narrow."]}, "run_times": {"this_property": ["r²SCAN single point (18 atoms, 72 k-points, spin-polarised): 35 s on 4 vCPUs (Intel Xeon).", "NumPy and SciPy, dipolar sum over the spin density: 15 s on 4 vCPUs (Intel Xeon).", "r²SCAN single point with force-theorem magnetic anisotropy, continued from the converged state, 3 runs (18 atoms, 72 k-points, spin-polarised): from 3.8 min (576-point k-mesh for the non-self-consistent bands) to 6.4 min (1,944-point k-mesh for the non-self-consistent bands) on 4 vCPUs (Intel Xeon), summing to 14 min.", "Together these used 60 vCPU-minutes."]}}